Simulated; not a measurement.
{"formula": "CaCuCrTe3", "space_group": "P2_1/m", "property": "band gap", "method": {"name": "HSE06, without phonons or spin–orbit coupling", "program": "dft", "known_error": "In our tests on 44 magnetic insulators of 3d metals, HSE06 missed the measured gap, mostly an edge of absorption, by 0.7 eV on average, and was usually too wide."}, "notes": ["Whether the gap is direct is judged in the zone of the magnetic cell, which is twice as large as the crystal's primitive cell and folds its bands.", "Spin–orbit coupling, which is left out, may narrow or close this gap.", "In our tests on 257 tellurides, it took 0.2 eV off the gap in the median, and up to 0.6.", "HSE06 can open a false gap in a magnetic chalcogenide, pnictide or intermetallic compound of V, Cr, Fe, Co or Ni that is really a metal, or make a real gap far too wide: in one of our tests three times the measured one.", "HSE06 with spin–orbit coupling isn't set up here for magnets.", "The remaining notes are on the crystal's structure and ground state.", "r²SCAN+rVV10 can choose the wrong magnetic order, or give one to a crystal that really has none."], "caution": "The crystal's structure or ground state is in some doubt; see the notes after the results.", "structure": {"cell": {"a": 8.118, "b": 4.096, "c": 9.228, "beta": 102.27}, "sites": [["Ca", "2e", 0.1818, 0.25, 0.2639], ["Cu", "2e", 0.0669, 0.25, 0.5747], ["Cr", "2e", 0.6646, 0.25, 0.1582], ["Te", "2e", 0.1134, 0.25, 0.8689], ["Te", "2e", 0.567, 0.25, 0.8546], ["Te", "2e", 0.7389, 0.25, 0.4662]], "relaxed_in": "r²SCAN+rVV10", "starting_structure": "a calculated one from the Open Quantum Materials Database"}, "values": {"band_gap_eV": 0.47, "gap_type": "indirect", "least_direct_gap_eV": 0.73, "band_gap_with_spin_orbit_eV": null}, "ground_state": {"method": "r²SCAN+rVV10", "program": "dft", "energy_above_hull_meV_per_atom": 75, "band_gap_eV": 0.09, "band_gap_with_spin_orbit_eV": 0.0, "magnetic_order": "antiferromagnetic"}, "notes_on_the_results": {"notes": ["The remaining notes are on the crystal's structure and ground state.", "Calculated moments can open a gap as narrow as this crystal's in one that is really a metal, as r²SCAN's do in TaSe₂, though a real gap may also be wider."]}, "run_times": {"this_property": ["HSE06 single point with band energies, 3 runs (24 atoms, 15 k-points, spin-polarised): from 55 s (bands at 7 k-points) to 73 s (bands at 8 k-points) on 32 vCPUs (AMD EPYC), summing to 3.3 min.", "PBEsol+U single point, 6 runs (24 atoms, 6 k-points, spin-polarised): 9 to 26 s each on 4 vCPUs (AMD EPYC), summing to 1.9 min.", "PBEsol+U search for the lowest filling of the orbitals (24 atoms, 6 k-points, spin-polarised, light settings): 3.6 min on 4 vCPUs (AMD EPYC).", "Together these used 2.1 vCPU-hours."]}}